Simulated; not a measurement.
{"formula": "Sr2RuO4", "space_group": "I4/mmm", "property": "optical response and colour of a metal", "method": {"name": "r²SCAN", "program": "dft", "known_error": "In our tests on 21 metals, its reflectance near 633 nm missed the measured one by 4 percentage points in the median, but by 19 to 28 in copper, TiN and AuAl₂, and in an earlier test by 38 in VN."}, "notes": ["The spectrum is that of independent particles, without local fields or spin–orbit coupling. The free electrons' damping isn't calculated, but taken as 0.1 eV. The transitions between bands are smeared by 0.1 eV, and their lifetimes, which would smooth peaks and dips, are left out.", "A reflectance is a flat surface's at normal incidence, and the colour is that of its mirror reflection in daylight. They and ε are means over polarisations. The film is free-standing and has that mean ε, and the sunlight is AM1.5G. The sphere is far smaller than the wavelength, and a value for a range is a mean over photon energy.", "These are the figures of the magnetic order that is given, and can change much with that order. The plasma energy and colour can be far off if the moments are false.", "The lowest plasmon is taken as the first energy at which ε₁ rises through zero with an ε₂ under 2, or under 5 if that zero is sharp. The strongest peak of energy loss can lie far higher.", "The remaining notes are on the crystal's structure and ground state.", "Without a U, r²SCAN can turn an insulating oxide or halide with moments into a metal.", "r²SCAN can give a metal moments that are too large, or that the real one lacks, and can choose the wrong order."], "caution": "The crystal's structure or ground state is in some doubt; see the notes after the results.", "structure": {"cell": {"a": 3.89, "c": 12.691}, "sites": [["Sr", "4e", 0, 0, 0.3538], ["Ru", "2a", 0, 0, 0], ["O", "4c", 0, 0.5, 0], ["O", "4e", 0, 0, 0.1618]], "relaxed_in": "r²SCAN", "starting_structure": "a measured one from the Crystallography Open Database"}, "values": {"unscreened_plasma_energy_of_free_electrons_eV": 2.5, "least_unscreened_plasma_energy_over_polarisations_eV": 0.52, "polarisation_of_plasmon_and_onset": "across c", "lowest_plasmon_eV": 1.34, "interband_onset_eV": null, "width_of_clear_window_above_plasmon_eV": 0.86, "reflectance_percent": {"450 nm": 18, "550 nm": 20, "633 nm": 14, "650 nm": 13}, "permittivity_at_633_nm": {"ε1": 4.8, "ε2": 0.16}, "interband_ε2": {"0.5 eV": 0.63, "0.75 eV": 0.14, "1 eV": 0.07, "1.25 eV": 0.02, "1.5 eV": 0.01, "2 eV": 0.09, "3 eV": 2.1, "5 eV": 2.1}, "colour_CIELAB": {"L*": 50, "a*": -10, "b*": 1, "C*": 10}, "sunlight_absorbed_by_an_opaque_piece_percent": 73, "daylight_through_a_10_nm_film_percent": 82, "width_of_hyperbolic_range_eV": 0.96, "absorption_of_a_small_sphere_in_water_um2_per_um3": {"400 to 700 nm": 6.5, "700 to 1350 nm": 14}, "mean_interband_ε2_from_800_to_2500_nm": 0.11}, "measured": ["The measured plasma energy is 3.4 eV, in the basal plane, the total of two Drude terms, at 290 K, by reflectivity and ellipsometry, on a single crystal (Stricker et al., arXiv:1403.5445, 2014).", "Measured: plasma energy 3.4 eV (in the basal plane, 290 K, reflectivity and ellipsometry)."], "ground_state": {"method": "r²SCAN", "program": "dft", "energy_above_hull_meV_per_atom": 0, "magnetic_order": "ferromagnetic", "kind_of_order_is_decided_in_this_method": false}, "notes_on_the_results": {"notes": ["The free electrons' plasma energy is 2.50 eV (3.0 across c and 0.5 along c). The plasmon is given for light polarised across c, where the crystal conducts best. With the transitions between bands, the lowest plasmon lies at 1.34 eV, where that polarisation's ε₁ rises through zero and ε₂, with the free electrons' part, is 0.40. By axis, the lowest plasmons are: 1.34 eV across c and 7.71 eV (a zero at 0.20 eV is too damped) along c.", "Up to 8 eV, the mean ε₂ of the transitions between bands has local peaks of 2.9 at 2.6 eV, 3.2 at 3.8 eV and 6.1 at 6.6 eV. For light polarised across c, the ε₂ of the transitions between bands is already over 1 at 0.3 eV, the lowest energy that is looked at, so no onset is given. But it falls under 1 higher up. Counting only energies below 5 eV, it stays there longest from 0.46 eV, and that stretch ends at 2.20 eV. It stays under 1 from the plasmon up to 2.20 eV, which is a clear window of 0.86 eV.", "At 633 nm, depending on the polarisation, it reflects 11% across c and 19% along c, a contrast of 8 points.", "Between 0.5 and 5 eV, a small sphere of it in water absorbs with its most prominent peak at 1.06 eV, where its cross-section for each volume is 91 μm² per μm³ and ε is −3.4 + 0.81i for the polarisation that absorbs most. The sphere's plasmon needs ε₁ near −3.5 and a small ε₂.", "From 0.32 eV to 1.28 eV the crystal is hyperbolic: ε₁ is negative for one polarisation and positive for another, and in both larger in size than ε₂. The loss matters least at 0.80 eV, where ε is −10 + 1.9i across c and 4.9 + 0.20i along c. Its lower end is set by the positive ε₁, where ε is 2.1 + 2.4i along c. Its upper end is set by the negative ε₁, where ε is −0.44 + 0.44i across c.", "The remaining notes are on the crystal's structure and ground state.", "The magnetic order is undecided, since the lowest states are too close to rank with confidence.", "The Ru ions lie on a symmetry axis and, by a rough count from the net moment, may have their d level partly filled, and no run started from a Jahn–Teller distortion that alternates from ion to ion. So r²SCAN could have missed a gap that needs such a distortion, or an order of the orbitals or charges.", "The ground state leaves out spin–orbit coupling, which is strong on Ru, and can change or remove the moments, and with them the order and any gap."]}, "run_times": {"this_property": ["r²SCAN single point with independent-particle optics (7 atoms, 1,600 k-points, 46 empty bands, spin-polarised): 1.9 min on 16 vCPUs (AMD EPYC)."]}}